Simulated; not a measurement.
{"formula": "C20H10Cl2N2O2", "space_group": "P-1", "property": "electric field gradients and quadrupole couplings", "method": {"name": "r²SCAN+rVV10", "program": "dft", "known_error": "In our tests on 74 crystals, 83 quadrupole couplings of various elements lay typically 10% from the measured ones, and within 25% four times in five, though small ones can be far off."}, "notes": ["The gradients are for atoms at rest. Vzz is the tensor's principal value of largest size. A coupling is the size of eQVzz/h, for the isotope's tabulated quadrupole moment Q (Stone, IAEA, INDC(NDS)-0833, 2021). A site's number counts its element's sites in the structure's order.", "Our tests had no ²H, and no ¹⁴N in a molecule. Where water or a CH₃, NH₃ or NH₄ group turns, a measured coupling is an average, and can be far smaller."], "caution": "Some of these results are doubtful; see the notes after them.", "structure": {"cell": {"a": 3.719, "b": 6.311, "c": 15.644, "alpha": 94.48, "beta": 90.81, "gamma": 99.06}, "sites": [["C", "2i", 0.0322, 0.3788, 0.0703], ["C", "2i", 0.0686, 0.2527, 0.1435], ["C", "2i", 0.1576, 0.7167, 0.0036], ["C", "2i", 0.1942, 0.599, 0.0738], ["C", "2i", 0.302, 0.4205, 0.643], ["C", "2i", 0.2882, 0.3639, 0.2157], ["C", "2i", 0.3608, 0.31, 0.7128], ["C", "2i", 0.3536, 0.2533, 0.2873], ["C", "2i", 0.4432, 0.6407, 0.644], ["C", "2i", 0.4379, 0.5839, 0.215], ["H", "2i", 0.146, 0.3399, 0.5876], ["H", "2i", 0.2519, 0.1405, 0.7137], ["H", "2i", 0.2426, 0.0841, 0.2865], ["H", "2i", 0.2725, 0.8857, 0.0061], ["H", "2i", 0.5214, 0.8471, 0.1444], ["O", "2i", 0.0781, 0.9388, 0.8564], ["N", "2i", 0.3853, 0.6936, 0.1458], ["Cl", "2i", 0.3554, 0.7811, 0.5569]], "relaxed_in": "r²SCAN+rVV10", "starting_structure": "a measured one from the Crystallography Open Database"}, "values": {"sites": {"C1": {"Vzz_1e21_V_per_m2": 2.08, "asymmetry": 0.27}, "C2": {"Vzz_1e21_V_per_m2": 3.93, "asymmetry": 0.33}, "C3": {"Vzz_1e21_V_per_m2": 2.42, "asymmetry": 0.17}, "C4": {"Vzz_1e21_V_per_m2": -2.59, "asymmetry": 0.4}, "C5": {"Vzz_1e21_V_per_m2": 3.08, "asymmetry": 0.28}, "C6": {"Vzz_1e21_V_per_m2": 1.52, "asymmetry": 0.19}, "C7": {"Vzz_1e21_V_per_m2": 2.13, "asymmetry": 0.36}, "C8": {"Vzz_1e21_V_per_m2": 2.69, "asymmetry": 0.07}, "C9": {"Vzz_1e21_V_per_m2": -3.25, "asymmetry": 0.9}, "C10": {"Vzz_1e21_V_per_m2": -2.75, "asymmetry": 0.63}, "H1": {"Vzz_1e21_V_per_m2": 2.85, "asymmetry": 0.06, "isotope": "2H", "quadrupole_coupling_size_MHz": 0.197, "highest_NQR_line_MHz": 0.151}, "H2": {"Vzz_1e21_V_per_m2": 2.87, "asymmetry": 0.08, "isotope": "2H", "quadrupole_coupling_size_MHz": 0.198, "highest_NQR_line_MHz": 0.152}, "H3": {"Vzz_1e21_V_per_m2": 2.91, "asymmetry": 0.04, "isotope": "2H", "quadrupole_coupling_size_MHz": 0.201, "highest_NQR_line_MHz": 0.153}, "H4": {"Vzz_1e21_V_per_m2": 2.91, "asymmetry": 0.06, "isotope": "2H", "quadrupole_coupling_size_MHz": 0.201, "highest_NQR_line_MHz": 0.154}, "H5": {"Vzz_1e21_V_per_m2": 3.02, "asymmetry": 0.21, "isotope": "2H", "quadrupole_coupling_size_MHz": 0.209, "highest_NQR_line_MHz": 0.168}, "O": {"Vzz_1e21_V_per_m2": -15.4, "asymmetry": 0.24, "isotope": "17O", "quadrupole_coupling_size_MHz": 9.56, "highest_NQR_line_MHz": 2.84}, "N": {"Vzz_1e21_V_per_m2": -6.38, "asymmetry": 0.38, "isotope": "14N", "quadrupole_coupling_size_MHz": 3.15, "highest_NQR_line_MHz": 2.66}, "Cl": {"Vzz_1e21_V_per_m2": 35.1, "asymmetry": 0.09, "Vzz_axis": "towards a neighbouring C", "isotope": "35Cl", "quadrupole_coupling_size_MHz": 69.4, "highest_NQR_line_MHz": 34.7}}}, "ground_state": {"method": "r²SCAN+rVV10", "program": "dft", "energy_above_hull_meV_per_atom": 247, "magnetic_order": "none"}, "notes_on_the_results": {"notes": ["By Löwdin's projections, Cl's p orbital along the axis of Vzz holds 1.27 electrons, and the two across it 1.94 each on average. These counts move charge from anions to cations, so they compare only between sites with like neighbours, and to about 0.03 electron. In our tests such counts followed large changes of a gradient, but not always those of about 10%.", "Where the asymmetry is near 1, Vzz's sign and axis say little.", "The remaining notes are on the crystal's structure and ground state.", "In our tests on crystals of molecules, so narrow a gap in r²SCAN+rVV10 was typically 25 to 40% narrower than HSE06's, which may itself be too narrow."]}, "run_times": {"this_property": ["r²SCAN+rVV10 single point with electric field gradients (36 atoms, 120 k-points): 23 s on 16 vCPUs (Intel Xeon).", "r²SCAN+rVV10 single point (36 atoms, 120 k-points): 27 s on 16 vCPUs (Intel Xeon).", "Together these used 13 vCPU-minutes."]}}